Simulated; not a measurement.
{"material": "amorphous Si₇₁N₁₈H₁₁ at 2.318 g/cm³", "family": "covalent amorphous films", "design": {"base": "Si", "second": "H", "second_percent": 11, "third": "N", "third_percent": 18, "fourth": null, "fourth_percent": 0, "packing": 95}, "nominal_atomic_percent": {"H": 11.0, "N": 18.0, "Si": 71.0}, "method": "One cell of this glass, which learned potentials quenched from the melt and DFT then relaxed. One cell's values scatter about the glass's. Springs hindered gas molecules from forming while it was hot, and where there is Si they also hinder any O from bonding to C or H. The density is an input. So fast a quench leaves far more dangling bonds than a real film has, and the composition may really crystallise or unmix. VASP then calculated the cells in r²SCAN+rVV10 at one k-point, without spin. A cell counts as relaxed if no force is over 0.15 eV/Å. A learned potential proposes how the ions follow a strain or a field, and directions in which it slides are pinned. That can leave one cell's modulus a fifth too high. The moduli are Voigt's averages, an upper bound. Neighbours are counted within 0.4 Å of the sum of their covalent radii but not across four-membered rings, and their means are over the atoms other than hydrogen. The mean bond length averages each kind of bond's median, and leaves out bonds to hydrogen. The formation energy is from the elements' crystals and molecules, whose runs had their own cutoff and k-meshes, with no correction. The electrons' responses are plain r²SCAN's. The spectrum is of independent electrons on a finer mesh, with the empty bands raised by HSE06's shift. The index is at 633 nm, from ε∞ in a finite field, with that spectrum's dispersion. A defect's absorption can pull a cell's index below √ε∞.", "check_against_measurements": {"summary": "Against measurements on deposited films, at their measured densities, this method's mean error, and its root-mean-square error in a change, were: Young's modulus 15% high and 31% (9 cases, and 4 with no value); index 31% high and 76% (10 cases, and 7 with no value); dielectric constant κ 4% low and 23% (13 cases, and 1 with no value). Over amorphous materials of all sorts, they were 1% high and 2% for 50 bond lengths, and 1% high and 13% for 53 coordination numbers. The index did no better than predicting no change. No formation energy or thermal conductivity was compared.", "properties": {"Young's modulus": {"bar": "missed, with an error in a change of 31%, against a bar of 22% and 143% for predicting no change", "least_change_taken_as_resolved": "37%"}, "dielectric constant κ": {"bar": "missed, with an error in a change of 23%, against a bar of 15% and 40% for predicting no change", "least_change_taken_as_resolved": "27%"}, "mean bond length": {"bar": "missed, with an error in a change of 2.7% among films, against a bar of 2% and 22% for predicting no change", "least_change_taken_as_resolved": "4%"}, "mean coordination number": {"bar": "missed, with an error in a change of 13% (15% among films), against a bar of 10% and 69% for predicting no change", "least_change_taken_as_resolved": "17%"}}, "failed": {"refractive index": "an error in a change of 76%, against a bar of 3.5% and 18% for predicting no change"}}, "atoms_in_the_cell": {"H": 12, "N": 18, "Si": 75}, "density_g_per_cm3": 2.318, "youngs_modulus_gpa": 119.692, "mean_coordination": 3.774, "mean_bond_length_angstrom": 2.169, "formation_energy_ev_per_atom": -0.117, "pressure_gpa": 0.208, "static_dielectric_constant": 12.372, "refractive_index": 3.711, "bulk_modulus_gpa": 77.08, "shear_modulus_gpa": 48.216, "electronic_dielectric_constant": 10.316, "hse06_gap_between_levels_at_gamma_ev": 1.108, "failures": [], "structure_from_the_learned_potential": {"cubic_cell_side_angstrom": 11.931, "positions_angstrom": {"H": [[11.397, 8.69, 9.526], [0.741, 11.535, 11.293], [3.356, 6.664, 6.025], [5.601, 6.055, 8.656], [6.187, 8.865, 10.167], [1.099, 8.444, 7.265], [4.1, 8.724, 7.489], [8.015, 9.584, 5.838], [3.238, 5.701, 8.671], [2.325, 7.677, 2.398], [5.155, 7.273, 6.706], [1.559, 6.765, 10.057]], "N": [[6.846, 4.71, 5.963], [10.442, 4.823, 9.98], [0.663, 8.555, 4.329], [8.007, 2.651, 4.689], [11.723, 4.176, 7.604], [7.64, 2.197, 7.511], [9.534, 4.833, 6.02], [10.16, 2.26, 8.901], [0.134, 8.62, 6.996], [7.772, 7.182, 6.714], [0.77, 3.207, 10.04], [9.529, 9.341, 7.768], [5.338, 2.571, 5.938], [10.327, 6.69, 7.964], [9.982, 8.103, 5.16], [7.889, 2.933, 10.39], [8.316, 4.788, 8.396], [0.086, 6.147, 5.727]], "Si": [[2.554, 10.638, 5.604], [10.933, 5.469, 6.84], [6.972, 11.777, 10.003], [10.876, 7.34, 11.831], [8.202, 6.135, 2.765], [1.824, 5.289, 0.885], [3.852, 10.188, 7.577], [7.718, 1.581, 3.341], [7.378, 9.542, 10.778], [5.764, 11.247, 6.531], [8.836, 8.501, 6.41], [7.553, 2.612, 1.302], [4.507, 5.499, 3.426], [9.362, 5.914, 9.219], [2.262, 2.607, 3.655], [10.238, 0.441, 11.551], [11.292, 3.578, 9.138], [10.516, 11.517, 5.335], [5.439, 1.067, 2.926], [3.781, 2.402, 1.85], [4.233, 3.646, 6.82], [3.98, 7.641, 2.798], [4.017, 4.644, 1.307], [4.868, 1.046, 5.25], [9.176, 11.604, 3.321], [7.496, 0.389, 7.747], [0.358, 1.56, 3.013], [6.979, 2.977, 6.049], [6.275, 7.508, 5.774], [5.047, 11.431, 1.179], [1.05, 11.788, 9.845], [8.087, 1.417, 11.327], [10.089, 4.757, 2.919], [0.551, 10.298, 4.552], [2.628, 1.012, 5.408], [6.552, 5.634, 4.429], [0.423, 5.479, 2.792], [3.128, 10.547, 9.835], [10.886, 8.35, 8.198], [1.371, 7.237, 11.463], [10.695, 5.016, 11.673], [6.565, 9.661, 1.089], [2.49, 2.217, 7.417], [9.561, 3.529, 4.824], [0.662, 3.653, 11.727], [0.859, 11.29, 2.452], [9.254, 8.079, 3.527], [1.137, 4.926, 4.93], [10.73, 8.61, 1.775], [7.289, 6.328, 0.45], [3.88, 9.697, 3.863], [0.702, 7.803, 2.787], [8.502, 3.051, 8.778], [10.647, 10.929, 1.487], [11.673, 7.798, 5.517], [0.631, 3.171, 6.439], [3.325, 5.305, 5.405], [3.713, 2.095, 11.319], [9.673, 3.494, 1.113], [10.671, 0.538, 9.2], [6.999, 4.034, 11.489], [4.554, 5.011, 8.794], [8.118, 5.468, 6.795], [2.988, 10.432, 1.711], [4.762, 4.138, 10.995], [4.764, 0.074, 10.818], [9.585, 11.118, 7.517], [11.168, 1.816, 5.096], [8.729, 7.533, 10.85], [6.05, 9.667, 4.795], [1.966, 1.971, 9.745], [3.102, 8.909, 11.707], [7.715, 9.794, 3.148], [5.149, 7.819, 0.753], [11.419, 2.026, 0.92]]}}, "structure_relaxed_by_dft": {"cubic_cell_side_angstrom": 11.931, "positions_angstrom": {"H": [[11.412, 8.656, 9.558], [0.72, 11.465, 11.313], [3.379, 6.645, 6.025], [5.511, 6.106, 8.629], [6.163, 8.856, 10.17], [1.122, 8.477, 7.277], [4.128, 8.701, 7.516], [8.027, 9.618, 5.858], [3.15, 5.636, 8.647], [2.346, 7.598, 2.423], [5.144, 7.287, 6.694], [1.52, 6.752, 10.013]], "N": [[6.859, 4.71, 5.948], [10.47, 4.851, 9.982], [0.66, 8.539, 4.33], [8.01, 2.656, 4.682], [11.708, 4.175, 7.602], [7.646, 2.195, 7.507], [9.533, 4.834, 6.012], [10.168, 2.264, 8.921], [0.147, 8.61, 7.015], [7.771, 7.194, 6.698], [0.788, 3.217, 10.028], [9.548, 9.362, 7.776], [5.34, 2.565, 5.932], [10.314, 6.703, 7.964], [9.991, 8.126, 5.174], [7.901, 2.951, 10.392], [8.323, 4.797, 8.395], [0.076, 6.148, 5.719]], "Si": [[2.536, 10.625, 5.625], [10.923, 5.474, 6.838], [6.995, 11.786, 10.01], [10.866, 7.324, 11.861], [8.22, 6.15, 2.774], [1.826, 5.288, 0.857], [3.862, 10.167, 7.581], [7.704, 1.604, 3.318], [7.361, 9.54, 10.779], [5.753, 11.245, 6.51], [8.835, 8.519, 6.425], [7.54, 2.633, 1.29], [4.525, 5.46, 3.434], [9.363, 5.921, 9.23], [2.331, 2.67, 3.677], [10.251, 0.455, 11.543], [11.298, 3.59, 9.142], [10.514, 11.528, 5.309], [5.438, 1.066, 2.95], [3.783, 2.401, 1.843], [4.219, 3.629, 6.812], [3.989, 7.615, 2.855], [4.021, 4.647, 1.288], [4.826, 1.041, 5.245], [9.17, 11.638, 3.292], [7.498, 0.39, 7.738], [0.426, 1.598, 3.012], [6.981, 2.973, 6.042], [6.266, 7.5, 5.766], [5.042, 11.435, 1.203], [1.058, 11.772, 9.879], [8.113, 1.432, 11.335], [10.072, 4.738, 2.907], [0.55, 10.302, 4.555], [2.592, 0.996, 5.399], [6.558, 5.639, 4.432], [0.413, 5.426, 2.783], [3.155, 10.561, 9.847], [10.895, 8.356, 8.215], [1.345, 7.233, 11.423], [10.716, 5.0, 11.691], [6.564, 9.663, 1.11], [2.486, 2.191, 7.41], [9.574, 3.529, 4.817], [0.697, 3.628, 11.725], [0.861, 11.317, 2.453], [9.284, 8.094, 3.537], [1.127, 4.913, 4.929], [10.772, 8.643, 1.774], [7.272, 6.322, 0.468], [3.847, 9.699, 3.845], [0.682, 7.741, 2.826], [8.505, 3.06, 8.776], [10.66, 10.96, 1.476], [11.679, 7.796, 5.54], [0.621, 3.17, 6.437], [3.32, 5.283, 5.395], [3.706, 2.1, 11.317], [9.654, 3.486, 1.088], [10.683, 0.537, 9.193], [6.982, 4.045, 11.476], [4.506, 5.012, 8.765], [8.122, 5.47, 6.792], [2.97, 10.448, 1.698], [4.759, 4.142, 10.957], [4.802, 0.093, 10.841], [9.596, 11.133, 7.493], [11.19, 1.821, 5.088], [8.721, 7.535, 10.866], [6.044, 9.654, 4.778], [1.962, 1.956, 9.733], [3.078, 8.912, 11.699], [7.74, 9.809, 3.16], [5.134, 7.831, 0.774], [11.418, 2.034, 0.932]]}}, "run_times": ["melt and quenches on learned NEPs in LAMMPS, and an anneal on PET-MAD-S 1.6, 6 runs (105 to 110 atoms): 2,527 to 6,731 s each on 4 vCPUs (AMD EPYC, Intel Xeon).", "r²SCAN+rVV10 relaxation in VASP, 6 runs (105 to 110 atoms): 352 to 1,519 s each on 16 vCPUs (AMD EPYC, Intel Xeon).", "r²SCAN response to a field in VASP, 3 runs (105 to 110 atoms): 828 to 2,725 s each on 16 vCPUs (AMD EPYC, Intel Xeon).", "r²SCAN+rVV10 force constants in VASP, 3 runs (105 to 110 atoms): 599 to 1,226 s each on 16 vCPUs (AMD EPYC, Intel Xeon).", "r²SCAN+rVV10 elastic constants in VASP, 6 runs (105 to 110 atoms): 981 to 1,305 s each on 16 vCPUs (AMD EPYC, Intel Xeon).", "HSE06 levels in VASP, 4 runs (105 to 110 atoms): 115 to 162 s each on 16 vCPUs (AMD EPYC, Intel Xeon).", "r²SCAN optical spectrum in VASP, 4 runs (105 to 110 atoms): 547 to 886 s each on 16 vCPUs (AMD EPYC, Intel Xeon).", "r²SCAN response to a field in VASP, with no result: 92 s on 16 vCPUs (AMD EPYC)."]}